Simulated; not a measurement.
{"formula": "Ca2HfVO6", "space_group": "C2/m", "property": "electric field gradients and quadrupole couplings", "method": {"name": "r²SCAN+U (U = 1 eV on V)", "program": "dft", "known_error": "In our tests on 74 crystals, none a known magnet or with a U, 83 quadrupole couplings lay typically 10% from the measured ones, but small ones can be far off, and in four salts with nearly degenerate d orbitals Fe's Mössbauer splittings were mostly 1.6 to 3 times too large."}, "notes": ["The gradients are for atoms at rest. Vzz is the tensor's principal value of largest size. A coupling is the size of eQVzz/h, for the isotope's tabulated quadrupole moment Q (Stone, IAEA, INDC(NDS)-0833, 2021). A site's number counts its element's sites in the structure's order.", "Spin–orbit coupling is left out, which can move the gradients at and beside Hf. In our tests it moved some heavy elements' by next to nothing, and Bi's in Bi₂Se₃ by over half.", "The gradients are those of the magnetic state, whose order, uneven filling of the orbitals or slight distortion can give a site a gradient or an asymmetry that the structure's symmetry forbids. Where it makes a site's atoms differ, the largest is given. An NQR line leaves out the hyperfine field of that order, which would split it.", "The remaining notes are on the crystal's structure and ground state.", "r²SCAN+U can choose the wrong magnetic order, or give one to a crystal that really has none.", "A U can give moments to a compound with one d electron that really has none, as it does the metal SrVO₃, and VO₂, whose ions really pair."], "caution": "Some of these results are doubtful; see the notes after them.", "values": {"sites": {"Ca": {"Vzz_1e21_V_per_m2": -2.06, "asymmetry": 0.3, "isotope": "43Ca", "quadrupole_coupling_size_MHz": 2.03, "highest_NQR_line_MHz": 0.431}, "Hf": {"Vzz_1e21_V_per_m2": 10.8, "asymmetry": 0.73, "isotope": "177Hf", "quadrupole_coupling_size_MHz": 879, "highest_NQR_line_MHz": 178}, "V": {"Vzz_1e21_V_per_m2": 6.87, "asymmetry": 0.04, "Vzz_axis": "towards a neighbouring O", "isotope": "51V", "quadrupole_coupling_size_MHz": 8.63, "highest_NQR_line_MHz": 1.85}, "O1": {"Vzz_1e21_V_per_m2": -1.66, "asymmetry": 0.96, "isotope": "17O", "quadrupole_coupling_size_MHz": 1.03, "highest_NQR_line_MHz": 0.274}, "O2": {"Vzz_1e21_V_per_m2": 2.26, "asymmetry": 0.41, "isotope": "17O", "quadrupole_coupling_size_MHz": 1.4, "highest_NQR_line_MHz": 0.407}}}, "structure": {"cell": {"a": 9.426, "b": 5.572, "c": 5.546, "beta": 125.71}, "sites": [["Ca", "4i", 0.2487, 0, 0.7293], ["Hf", "2a", 0, 0, 0], ["V", "2d", 0, 0.5, 0.5], ["O", "4i", 0.2641, 0, 0.1687], ["O", "8j", 0.0533, 0.255, 0.3095]], "relaxed_in": "r²SCAN+U (U = 1 eV on V)", "starting_structure": "a calculated one from the Alexandria database"}, "ground_state": {"method": "r²SCAN+U", "program": "dft", "energy_above_hull_meV_per_atom": 40, "magnetic_order": "antiferromagnetic"}, "notes_on_the_results": {"notes": ["By Löwdin's projections, V's d orbitals hold 3.12 electrons, and dxy + dx²−y² − (dxz + dyz)/2 − dz² is +0.63, with z along the axis of Vzz. These counts move charge from anions to cations, so they compare only between sites with like neighbours, and to about 0.03 electron. A positive imbalance makes Vzz more positive, but uneven p orbitals, which aren't counted, often outweigh it.", "Where the asymmetry is near 1, Vzz's sign and axis say little.", "The remaining notes are on the crystal's structure and ground state.", "The electrons with a U may settle in several states, and this is the lowest that a search found in this cell."]}, "run_times": {"this_property": ["r²SCAN+U single point with electric field gradients (20 atoms, 192 k-points, spin-polarised): 65 s on 16 vCPUs (AMD EPYC).", "r²SCAN+U single point (20 atoms, 192 k-points, spin-polarised): 75 s on 16 vCPUs (AMD EPYC).", "Together these used 37 vCPU-minutes."]}}